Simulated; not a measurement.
{"formula": "SrLa2PtO5", "space_group": "P4/mbm", "property": "large polarons", "method": {"name": "r²SCAN, by Fröhlich's model and Feynman's solution of it, from the band masses, the Born charges and the vibrations at Γ", "program": "dft", "known_error": "In our tests on six simple semiconductors and halides, the electrons' coupling lay within 20% of the value that follows from measurements in five (listed by Devreese, arXiv:cond-mat/0004497) and was half of it in CuCl (whose measured phonon we took from memory), and holes, edges of d or f bands and compounds of Pb, Bi or Po weren't tested."}, "notes": ["The values leave out spin–orbit coupling.", "The remaining notes are on the crystal's structure and ground state.", "In our tests on compounds of Rh, Ir, Pd, Pt or Au with oxygen or a halogen, the gap in r²SCAN was typically 30 to 50% narrower than HSE06's, which may itself be too wide.", "With spin–orbit coupling a gap in r²SCAN is usually too narrow, so it needn't be nearer the real one than the gap without."], "caution": "Some of these results are doubtful; see the notes after them.", "structure": {"cell": {"a": 6.852, "c": 5.877}, "sites": [["Sr", "2a", 0, 0, 0], ["La", "4h", 0.1739, 0.6739, 0.5], ["Pt", "2d", 0, 0.5, 0], ["O", "2b", 0, 0, 0.5], ["O", "8k", 0.3545, 0.8545, 0.242]], "relaxed_in": "r²SCAN", "starting_structure": "a calculated one from the Alexandria database"}, "values": {"electron_frohlich_coupling": null, "electron_polaron_binding_meV": null, "electron_polaron_mass_m_e": null, "hole_frohlich_coupling": null, "hole_polaron_binding_meV": null, "hole_polaron_mass_m_e": null, "mean_longitudinal_polar_phonon_meV": null}, "ground_state": {"method": "r²SCAN", "program": "dft", "energy_above_hull_meV_per_atom": 41, "magnetic_order": "none"}, "notes_on_the_results": {"notes": ["A vibration at Γ is imaginary, at 58i cm⁻¹, so the crystal would distort. That vibration's kinetic energy is 67% O and 33% Sr. The model can't be solved with that vibration. ε∞, which doesn't depend on the vibrations, is 5.16."]}, "run_times": {"this_property": ["r²SCAN DFPT Γ-point phonons, permittivity and Born charges with their ground state (18 atoms, 36 k-points, further k-points of its own for the field's response): 37 s on 16 vCPUs (AMD EPYC).", "r²SCAN single point with band energies, 2 runs (18 atoms, 36 k-points, bands at 49 k-points): 10 s each on 16 vCPUs (AMD EPYC).", "r²SCAN single point with band energies, 6 runs (18 atoms, 36 k-points): from 7 s (bands at 3 k-points) to 9 s (bands at 6 k-points) on 4 vCPUs, summing to 47 s.", "Together these used 18 vCPU-minutes."]}}